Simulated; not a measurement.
{"formula": "Ba8AgSn2", "space_group": "C2/m", "property": "electric field gradients and quadrupole couplings", "method": {"name": "r²SCAN", "program": "dft", "known_error": "In our tests on 74 crystals, none a known magnet or with a U, 83 quadrupole couplings lay typically 10% from the measured ones, but small ones can be far off, and in four salts with nearly degenerate d orbitals Fe's Mössbauer splittings were mostly 1.6 to 3 times too large."}, "notes": ["The gradients are for atoms at rest. Vzz is the tensor's principal value of largest size. A coupling is the size of eQVzz/h, for the isotope's tabulated quadrupole moment Q (Stone, IAEA, INDC(NDS)-0833, 2021). A site's number counts its element's sites in the structure's order.", "Spin–orbit coupling is left out, which can move the gradients at and beside Sn. In our tests it moved some heavy elements' by next to nothing, and Bi's in Bi₂Se₃ by over half.", "The gradients are those of the magnetic state, whose order, uneven filling of the orbitals or slight distortion can give a site a gradient or an asymmetry that the structure's symmetry forbids. Where it makes a site's atoms differ, the largest is given. An NQR line leaves out the hyperfine field of that order, which would split it."], "caution": "Some of these results are doubtful; see the notes after them.", "structure": {"cell": {"a": 22.068, "b": 5.831, "c": 8.17, "beta": 103.7}, "sites": [["Ba", "4i", 0.0928, 0, 0.4375], ["Ba", "4i", 0.1606, 0, 0.9625], ["Ba", "4i", 0.2888, 0, 0.6906], ["Ba", "4i", 0.4649, 0, 0.202], ["Ag", "2a", 0, 0, 0], ["Sn", "4i", 0.3089, 0, 0.2757]], "relaxed_in": "r²SCAN", "starting_structure": "a calculated one from the Alexandria database"}, "values": {"sites": {"Ba1": {"Vzz_1e21_V_per_m2": -5.74, "asymmetry": 0.88, "Vzz_axis": "towards a neighbouring Ag", "isotope": "137Ba", "quadrupole_coupling_size_MHz": 32.8, "highest_NQR_line_MHz": 18.4}, "Ba2": {"Vzz_1e21_V_per_m2": -2.43, "asymmetry": 0.96, "Vzz_axis": "at 13° to its shortest bond (to Ag)", "isotope": "137Ba", "quadrupole_coupling_size_MHz": 13.9, "highest_NQR_line_MHz": 7.93}, "Ba3": {"Vzz_1e21_V_per_m2": 2.17, "asymmetry": 0.18, "Vzz_axis": "at 41° to its shortest bond (to Sn)", "isotope": "137Ba", "quadrupole_coupling_size_MHz": 12.4, "highest_NQR_line_MHz": 6.24}, "Ba4": {"Vzz_1e21_V_per_m2": -4.62, "asymmetry": 0.5, "Vzz_axis": "at 61° to its shortest bond (to Ag)", "isotope": "137Ba", "quadrupole_coupling_size_MHz": 26.4, "highest_NQR_line_MHz": 13.7}, "Ag": {"Vzz_1e21_V_per_m2": 3.12, "asymmetry": 0.87}, "Sn": {"Vzz_1e21_V_per_m2": -3.92, "asymmetry": 0.85}}}, "ground_state": {"method": "r²SCAN", "program": "dft", "energy_above_hull_meV_per_atom": 38, "magnetic_order": "antiferromagnetic"}, "notes_on_the_results": {"notes": ["At Ag and Sn, a coarser mesh of k-points may change the gradient by up to a quarter, or by 0.04 × 10²¹ V/m² where it is small.", "Where the asymmetry is near 1, Vzz's sign and axis say little.", "The remaining notes are on the crystal's structure and ground state.", "Only some starts reach its moments, and DFT often gives such a metal moments that the real one lacks, so this one's may not be real.", "In its magnetic order, a distortion shifts atoms by up to 0.02 Å, which is averaged out in the structure that is given."]}, "run_times": {"this_property": ["r²SCAN single point with electric field gradients, 2 runs (22 atoms, spin-polarised): 16 min (96 k-points) and 35 min (200 k-points) on 32 vCPUs.", "r²SCAN single point with electric field gradients, with its SCF unconverged (22 atoms, 96 k-points, spin-polarised): 10 min on 16 vCPUs (AMD EPYC).", "Together these used 30 vCPU-hours."]}}